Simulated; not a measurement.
{"formula": "GeSiS4", "space_group": "I-4", "property": "Seebeck coefficient against doping and temperature", "of": {"carriers": "electrons"}, "method": {"name": "Boltzmann equation at a constant relaxation time, on HSE06's bands with spin–orbit coupling, as our own script fitted them to its levels and r²SCAN's", "program": "The DFT code and BoltzTraP2 26.3.1"}, "notes": ["BoltzTraP2 interpolated the bands from 291 k-points that symmetry leaves distinct, and misses further points near the edges by about 2 meV.", "Each mass is that of one parabolic band with as many electrons and the same conductivity or Seebeck coefficient.", "The values without an axis are for grains of all orientations side by side.", "While one sign of carrier conducts, the coefficient depends on how the relaxation time changes with energy, and not on its length. The second set of values has scattering in proportion to the density of states, which in doped crystals missed measurements by more, nearly always falling short, and sometimes had the wrong sign.", "The highest power factor is sought among the dopings of 10¹⁷ to 10²¹ per cm³ that give the coefficient the carriers' own sign, and leave the Fermi level within 0.5 eV of the gap.", "Doping only moves the Fermi level in the static crystal's bands, which is crude at 10²¹ per cm³. Phonon drag and polarons are left out, and whether the crystal can be so doped or so heated isn't calculated.", "The remaining notes are on the crystal's structure and ground state.", "The gap in r²SCAN is typically 20 to 30% too narrow, by our tests."], "caution": "Some of these results are doubtful; see the notes after them.", "structure": {"cell": {"a": 5.616, "c": 8.853}, "sites": [["Ge", "2a", 0, 0, 0], ["Si", "2c", 0, 0.5, 0.25], ["S", "8g", 0.223, 0.2591, 0.1288]], "relaxed_in": "r²SCAN", "starting_structure": "a calculated one from the Alexandria database"}, "values": {"net_doping_per_cm3": [1e+18, 1e+19, 1e+20, 1e+21], "seebeck_coefficient_microvolt_per_K": {"300 K": [-506, -310, -133, -38], "600 K": [-599, -402, -213, -83], "900 K": [-664, -466, -274, -121]}, "seebeck_coefficient_with_scattering_by_density_of_states_microvolt_per_K": {"300 K": [-453, -259, -92, 4], "600 K": [-540, -343, -155, -8], "900 K": [-592, -394, -200, -35]}, "seebeck_coefficient_by_axis_microvolt_per_K": {"a": {"300 K": [-509, -313, -136, -41], "600 K": [-606, -408, -219, -92], "900 K": [-673, -475, -283, -132]}, "c": {"300 K": [-503, -307, -130, -35], "600 K": [-595, -397, -208, -75], "900 K": [-656, -458, -265, -111]}}, "conductivity_over_relaxation_time_1e18_per_ohm_m_s": {"300 K": [0.027, 0.27, 2.6, 19], "600 K": [0.025, 0.24, 2.4, 17], "900 K": [0.021, 0.21, 2.0, 16]}, "conductivity_over_relaxation_time_by_axis_1e18_per_ohm_m_s": {"a": {"300 K": [0.017, 0.17, 1.7, 13], "600 K": [0.016, 0.16, 1.6, 12], "900 K": [0.014, 0.14, 1.4, 11]}, "c": {"300 K": [0.047, 0.47, 4.4, 29], "600 K": [0.041, 0.41, 3.9, 27], "900 K": [0.034, 0.34, 3.3, 24]}}, "fermi_level_above_the_conduction_band_bottom_eV": {"300 K": [-0.09, -0.03, 0.06, 0.27], "600 K": [-0.23, -0.11, 0.02, 0.25], "900 K": [-0.41, -0.23, -0.04, 0.21]}, "conductivity_mass_in_electron_masses": {"300 K": [1.0, 1.0, 1.1, 1.5], "600 K": [1.1, 1.2, 1.2, 1.6], "900 K": [1.3, 1.3, 1.4, 1.8]}, "seebeck_mass_in_electron_masses": {"300 K": [1.1, 1.1, 1.1, 1.3], "600 K": [1.1, 1.1, 1.2, 1.5], "900 K": [1.2, 1.2, 1.3, 1.5]}, "highest_power_factor_over_relaxation_time_1e10_W_per_m_K2_s": {"300 K": 4.6, "600 K": 12, "900 K": 23}, "doping_at_that_power_factor_per_cm3": {"300 K": 9e+19, "600 K": 3e+20, "900 K": 9e+20}, "seebeck_coefficient_at_that_power_factor_microvolt_per_K": {"300 K": -138, "600 K": -133, "900 K": -127}, "gap_of_these_bands_eV": 3.57}, "ground_state": {"method": "r²SCAN", "program": "dft", "energy_above_hull_meV_per_atom": 9, "magnetic_order": "none"}, "notes_on_the_results": {"notes": ["The bands are r²SCAN's, corrected by a fit to HSE06's own levels at 62 k-points. Near the edges the fit misses a point that is left out of it by about 2 meV, on average.", "The bands have a gap of 3.57 eV, against a gap of 2.80 eV in r²SCAN with spin–orbit coupling.", "Within 0.3 eV of their bottom, the conduction bands have minima at the zone-boundary point k = (0, 0, 1) (one valley). Here k is in the reciprocal axes of the conventional cell. Valleys with a barrier of under 15 meV between them count as one."], "on_the_method": {"known_error": "In our only tests with gaps over 1 eV in r²SCAN, on three oxides and TiCoSb, whose gaps reach 2.2 eV, it fell short of all 14 measured coefficients, typically by a third."}}, "run_times": {"this_property": ["r²SCAN+SOC single point with band energies, 2 runs (6 atoms, 4×4×4 k-mesh): 10 s (bands at 48 k-points) and 24 s (bands at 212 k-points) on 16 vCPUs (AMD EPYC).", "r²SCAN+SOC single point with band energies, 4 runs (6 atoms, 4×4×4 k-mesh): from 15 s (bands at 14 k-points) to 35 s (bands at 18 k-points) on 4 vCPUs, summing to 86 s.", "Gaussian-process model of a hybrid's correction to the bands, 3 runs: 2 to 3 s each on 4 vCPUs (Intel Xeon), summing to 7 s.", "HSE06+SOC single point with band energies, 2 runs (6 atoms, 4×4×4 k-mesh, light settings): 1.8 min (bands at 28 k-points) and 1.9 min (bands at 20 k-points) on 16 vCPUs (AMD EPYC).", "BoltzTraP2, band interpolation and Boltzmann transport (6 atoms, 12 bands, 291 irreducible k-points): 8 s on 4 vCPUs (Intel Xeon).", "BoltzTraP2, band interpolation and search for valleys (6 atoms, 12 bands, 291 irreducible k-points): 4 s on 4 vCPUs (Intel Xeon).", "Together these used 76 vCPU-minutes."]}}